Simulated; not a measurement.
{"formula": "Y2Hf2O5Se2", "space_group": "I4/mmm", "property": "point defect", "of": {"defect": "O vacancy", "site": ["O", "8g", 0, 0.5, 0.1031]}, "method": {"name": "r²SCAN supercell at one k-point, searched from several starting structures in PBEsol, relaxed in VASP, given its energies by single points in our DFT code, corrected for its size, and set against HSE06's band edges", "program": "VASP 6.6.1 for the supercells' structures, with our DFT code for their energies, our DFT code for the band edges and the permittivity, and pydefect 0.10.1 for the correction", "known_error": "Seven anion vacancies' levels were 0.6 eV from measured ones on average; formation energies were 0.5 eV off for Schottky and Frenkel pairs, nearly all in halides, and a like calculation of neutral oxygen vacancies was 0.8 eV off. All those tests but the oxygen vacancies' had VASP's energies for the supercells, and not our DFT code's. The cells weren't relaxed again in our DFT code, which would usually change the energies only slightly. A capture's relaxation and emission peak are more sensitive to that."}, "notes": ["The remaining notes are on the crystal's structure and ground state.", "The gap in r²SCAN is typically 20 to 30% too narrow, by our tests.", "With spin–orbit coupling a gap in r²SCAN is usually too narrow, so it needn't be nearer the real one than the gap without."], "caution": "Some of these results are doubtful; see the notes after them.", "structure": {"cell": {"a": 3.944, "c": 24.362}, "sites": [["Y", "4e", 0, 0, 0.3343], ["Hf", "4e", 0, 0, 0.0796], ["O", "2a", 0, 0, 0], ["O", "8g", 0, 0.5, 0.1031], ["Se", "4e", 0, 0, 0.2065]], "relaxed_in": "r²SCAN", "starting_structure": "a calculated one, made by putting other elements into a structure from the Materials Project or the Crystallography Open Database and relaxing it with the learned potential PET-OMat"}, "values": {"host_band_gap_eV": 3.1, "stable_charges": [2, 1, 0], "further_charges_may_be_stable": true, "transition_levels": [{"charges": "+2/+1", "above_valence_band_eV": 0.82, "below_conduction_band_eV": 2.28}, {"charges": "+1/0", "above_valence_band_eV": 1.39, "below_conduction_band_eV": 1.71}], "formation_energy_with_fermi_level_at_valence_band_top_eV": {"+2": -1.11, "+1": -0.3, "0": 1.09}, "formation_energy_with_fermi_level_in_mid_gap_eV": 1.09, "growth_for_these_energies": {"favours_the_defect": "most", "chemical_potentials_from_elements_at_0_K_eV": {"O": -5.56}, "in_equilibrium_with": ["the phases into which the crystal would decompose, in its place", "solid Y₂Se₃ from the Materials Project", "solid Y₂O₂Se from the Materials Project", "solid Y₃Se₄ (structure by analogy)"]}, "opposite_growth": {"chemical_potentials_from_elements_at_0_K_eV": {"O": -3.06}, "in_equilibrium_with": ["the phases into which the crystal would decompose, in its place", "elemental Se", "solid Y₂Se₃ from the Materials Project", "solid Y₂O₂Se from the Materials Project"], "adds_to_formation_energy_eV": 2.5}, "unpaired_electrons": {"+2": 0, "+1": 1, "0": 0}, "capture_of_a_carrier": {"charge_before": 1, "captures": "electron", "zero_phonon_line_eV": 1.71, "relaxation_energy_eV": 0.69, "mean_phonon_energy_meV": 45, "huang_rhys_factor": null, "classical_barrier_to_nonradiative_capture_eV": null, "emission_peak_if_radiative_eV": 1.02, "emission_width_at_300_K_eV": 0.5}}, "ground_state": {"method": "r²SCAN", "program": "our DFT code", "energy_above_hull_meV_per_atom": 35, "magnetic_order": "none"}, "notes_on_the_results": {"notes": ["Charges from +2 to 0 were calculated, in a supercell of 99 atoms whose images lie 11.8 Å apart. There, at one mean-value k-point, away from Γ, VASP relaxed seven defect structures with PBEsol, and then, with r²SCAN, the best at each charge that the defect held. A relaxation stops, often at its first step in the second functional, once it is predicted to gain under 4 meV more in the first or 8 meV in the second, and that gain is counted. One that runs out of steps may have up to 50 meV left. The size correction (after Kumagai and Oba) uses a static permittivity of 13.2 to 16.7 by axis. Of two sites it is on the one that is lowest at a charge of +2, by 0.48 eV in PBEsol. Its other charges were started only there, and on another site its levels may differ.", "Aligned by the mean electrostatic potential, HSE06's valence-band top lies 0.28 eV below r²SCAN's, and its conduction-band bottom 0.23 eV above r²SCAN's, whose gap is 2.60 eV with the supercell's settings. These values leave out spin–orbit coupling, which narrows the ground state's gap by 0.14 eV. Unless it is said below, a deep level stays put while those edges move, so its depth changes by that edge's shift.", "The formation energies and levels are from single points in our DFT code with r²SCAN, at the same k-point, on the structures that VASP relaxed: the perfect cell's and the defect's at charges of +2, +1 and 0. The elements' energies are our DFT code's too, as the chemical potentials are. The structures, the spins, the orbitals that decide which states count and the relaxation that follows a capture are VASP's. So are r²SCAN's own gap and band edges above.", "At a charge of +2, its 2 nearest Hf (at first 2.05 Å away) move about 0.15 Å outwards, and its 2 nearest Y (at first 2.49 Å away) move about 0.2 Å outwards. At a charge of +1, with one unpaired electron and 67% of the atoms' spin on two Hf and two Y, its 2 nearest Hf (at first 2.05 Å away) move about 0.05 Å outwards, and its 2 nearest Y (at first 2.49 Å away) move about 0.1 Å outwards. At a charge of 0, its 2 nearest Hf (at first 2.05 Å away) move about 0.05 Å inwards, and its 2 nearest Y (at first 2.49 Å away) move by under 0.05 Å on average.", "These energies put the crystal 35 meV per atom above its competing phases of other formulas, so it is taken as level with them, which narrows the chemical potentials' range or fixes them.", "At a charge of +1 the defect can capture an electron from the conduction-band bottom, which frees 1.71 eV. The atoms then move, by 2.8 amu^½ Å in mass-weighted distance, and give 0.69 eV to phonons, so the emission peaks at 1.02 eV. Of that relaxation, 0.20 eV is the correction for the cell's size, mostly for the ions' polarisation beyond it. The motion and its forces are only those within the cell. By the forces that set off that motion, the phonons' mean energy is 45 meV. That makes the band 0.42 eV wide at half its height in the cold, and 0.50 eV at 300 K. The classical barrier to capture and the Huang–Rhys factor are too sensitive to the small forces that were left on the initial structure to be given. Any error in HSE06's gap passes into these energies. Stiff modes rule the phonons' mean energy, so a Huang–Rhys factor made from it would be a lower bound. In our tests in GaN, this method's emission peaks were 0.15 to 0.9 eV too low.", "No run was made at a negative charge, since the search stops where PBEsol shows no level of the defect's own for more electrons, so such a state isn't ruled out.", "O₂ is taken as no richer than at 1000 K and 1 bar, and all else is at 0 K. With the Fermi level less than 0.56 eV above the valence-band top its energy is below zero, so it would form until it had pushed the Fermi level back.", "HSE06 often makes so wide a gap too narrow, by a few tenths of an eV or, in the widest, by over 2 eV, so levels may lie further from one edge or both than is given, and one just inside the true gap may be missed. The edges' error also passes into the formation energies of charged states, and of those with a shallow or localised carrier."]}, "run_times": {"this_property": ["Our DFT code, HSE06 single point (11 atoms, 49 k-points): 27 s on 16 vCPUs (AMD EPYC).", "Our DFT code, r²SCAN single point with band energies (11 atoms, 144 k-points, bands at 4 k-points): 10 s on 4 vCPUs (AMD EPYC).", "Our DFT code, r²SCAN DFPT Γ-point phonons, permittivity and Born charges with their ground state (11 atoms, 100 k-points, further k-points of its own for the field's response): 35 s on 16 vCPUs (AMD EPYC).", "pydefect, finite-size charge corrections, 8 runs: 2 to 3 s each on 4 vCPUs, summing to 21 s.", "Our DFT code, r²SCAN single point, 4 runs (1 k-point): from 55 s (98 atoms, charged cell) to 2.5 min (98 atoms, spin-polarised, charged cell) on 4 vCPUs (Intel Xeon), summing to 5.4 min.", "Its runs, timed or not, include those on the perfect crystal, and any on an element, but not those behind its hull of competing phases."]}}